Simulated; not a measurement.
{"material": "amorphous SiO₂/largely crystalline HfO₂ with an oxide layer of 50% Mg and 50% W", "family": "dipole layers between amorphous silica and largely crystalline hafnia", "design": {"dopant": "Mg", "codopant": "W", "share": 50}, "added_cations_1e14_per_cm2": {"Mg": 3.63, "W": 3.63}, "method": "Learned potentials made this structure. NEP89 quenched the two films, and PET-MAD relaxed them, and then, with every mass set to 25 u, melted the middle of the stack at 5000 K, held it at 3200 K for 4.5 ps, cooled it to 1400 K in 9 ps and then to 100 K, and relaxed it. r²SCAN at 500 eV (PAW, Γ point, dipole correction) then relaxed it for up to 12 steps, towards 0.12 eV/Å. Atoms tagged 0 stayed where the potentials put them, and those tagged 2 moved as one body. The undoped stacks' and crystalline oxides' values were calculated beforehand in the DFT code, with the same PAW files. A threshold shift is the vacuum step of a blank, which is the same stack with a layer of HfO₂, less this stack's.", "check_against_measurements": "This method missed its check: for six elements, differences between mean shifts were 0.32 V off, where 0.25 was allowed and predicting no change gives 0.44. That supports a large change's direction, and not its size. The other quantities are unchecked. No measured shift was compared for W.", "limits": "There is no silicon channel, gate metal or fixed charge, and the layer was put at the interface by hand. The potentials have no explicit long-range electrostatics. PET-MAD's energies favour large dipoles more than r²SCAN's do, so it probably exaggerates differences between layers. The slab's free faces can set its gap. The melt's height is fixed by an assumed volume for each oxide, which the added thickness mostly repeats.", "note": "This is one small glass. Its step scatters from glass to glass by 0.6 to 1.2 V, depending on the layer, so only the mean of many is a prediction. A state's shares are as the DFT code divides it among the atoms, and another division would give other shares.", "zero_of_the_shifts": "The blank only adds HfO₂ to HfO₂, which should shift nothing, yet its vacuum step lies 0.26 ± 0.05 V from that of the stack with no layer, for an unknown cause. So the zero of these shifts is unsure by about that much, and those from the blank were mostly more negative than the measured ones. This layer's mean shift is negative from the blank and positive from the stack with no layer, so the calculation doesn't show which way it moves a threshold.", "threshold_shift_of_all_cells_V": {"mean": -0.218, "standard_error": 0.084, "cells": 128, "mean_from_the_stack_with_no_layer": 0.047}, "r2SCAN": {"vacuum_step_hafnia_less_silica_eV": -0.319, "slab_gap_eV": 3.281, "highest_filled_state_shares": {"Si": 0.0, "O": 0.95, "Hf": 0.05, "W": 0.0, "Mg": 0.0}, "lowest_empty_state_shares": {"Si": 0.0, "O": 0.4, "Hf": 0.05, "W": 0.53, "Mg": 0.02}, "threshold_shift_V": -1.522, "largest_force_left_eV_per_angstrom": 0.097, "dopants": {"Mg": {"effective_coordination_number": 3.7, "oxygen_bond_angstrom": 1.978, "share_of_its_oxygens_on_Si": 0.4, "share_of_its_oxygens_on_Hf": 0.2}, "W": {"effective_coordination_number": 4.26, "oxygen_bond_angstrom": 1.808, "share_of_its_oxygens_on_Si": 0.12, "share_of_its_oxygens_on_Hf": 0.59}}, "Si_O_Si_bridges": 44, "oxygens_on_one_Si": 8, "O_O_bonds": 0}, "structure_from_the_learned_potentials": {"cell_angstrom": [10.5, 10.5, 30.0], "elements": "Si O O O O Si Si O O O Si O Si O O Si Si O Si Si O O O O O O O Si O O Si O O O O O O O Si O Si Si O O Si O Si O O O O Si O O O O Si O O O Si O O Si O O Si O O Si Si Si O O O O Hf O O Hf Hf O O O O O Hf O O O O O Hf O O O Hf O O O O O O Hf O O Hf Hf Hf O O O O O Hf O O Hf Hf Hf O O Hf O O Hf O O O O Hf Hf O O Hf O Hf O Hf Hf O Hf Hf O O O O W O O Mg O W O W O O Mg Mg O W O O O O O Mg O", "tags": "111110100100100011010101010011010011110010011010100100100001111001011011112111211211121112121122212211112122121221111112222221212122112222122222111111111111111111111111", "positions_angstrom": [[8.955, 4.621, 11.905], [7.401, 9.27, 12.417], [2.336, 7.734, 14.459], [8.579, 10.245, 14.459], [3.724, 5.093, 17.434], [1.683, 9.349, 6.163], [9.136, 6.91, 9.803], [3.358, 4.165, 8.759], [4.925, 0.256, 5.921], [8.299, 8.159, 10.347], [9.61, 0.079, 6.348], [5.833, 0.377, 8.388], [2.977, 2.064, 12.74], [0.012, 7.313, 9.04], [5.95, 8.423, 5.591], [5.747, 9.278, 8.657], [7.42, 2.559, 10.046], [8.412, 3.39, 11.028], [7.364, 8.308, 6.435], [5.161, 2.116, 10.745], [2.105, 6.207, 8.007], [4.489, 5.432, 12.704], [8.967, 1.576, 6.169], [1.931, 5.075, 15.593], [4.511, 8.769, 7.712], [5.756, 9.062, 10.238], [7.072, 8.589, 8.019], [4.584, 9.181, 6.118], [6.628, 1.309, 10.804], [1.876, 1.046, 12.14], [1.116, 0.447, 8.468], [2.385, 3.581, 12.611], [8.209, 4.13, 6.86], [3.106, 8.949, 5.44], [6.95, 1.119, 16.021], [0.087, 8.605, 17.473], [5.959, 3.378, 9.978], [4.524, 2.118, 12.231], [8.014, 2.541, 7.092], [8.266, 6.064, 8.76], [8.328, 0.19, 15.974], [0.682, 6.831, 7.635], [0.907, 7.991, 6.557], [9.877, 10.455, 12.122], [6.918, 8.386, 11.168], [1.533, 2.036, 8.453], [8.91, 9.484, 13.067], [8.243, 2.182, 8.663], [1.545, 4.945, 10.395], [2.145, 10.183, 7.475], [6.48, 2.259, 6.684], [0.915, 10.349, 11.592], [10.131, 0.107, 7.905], [10.202, 5.732, 6.979], [8.073, 5.134, 13.162], [7.892, 6.78, 6.266], [8.597, 5.654, 7.21], [3.987, 2.076, 7.493], [8.492, 9.428, 6.028], [9.375, 5.923, 11.043], [1.41, 4.726, 11.999], [1.438, 8.908, 12.1], [3.829, 6.301, 10.158], [5.31, 1.259, 7.125], [0.48, 10.253, 5.469], [3.755, 1.823, 9.961], [3.064, 2.584, 8.691], [1.087, 10.401, 9.986], [3.75, 7.871, 12.222], [2.675, 5.5, 9.326], [2.259, 7.782, 12.863], [4.559, 6.601, 11.602], [5.044, 5.838, 15.291], [7.287, 0.191, 20.84], [2.006, 9.332, 22.746], [3.762, 0.162, 20.647], [8.872, 7.408, 17.304], [6.055, 3.243, 14.336], [9.005, 9.332, 22.745], [10.41, 2.046, 17.914], [1.831, 6.764, 20.437], [3.757, 9.006, 24.559], [5.722, 8.542, 19.339], [3.482, 5.571, 20.75], [9.241, 0.359, 18.981], [2.002, 1.359, 22.545], [4.037, 4.318, 19.318], [0.207, 7.97, 20.681], [7.533, 5.38, 20.855], [5.506, 4.08, 22.745], [8.649, 8.27, 19.321], [9.006, 4.084, 22.748], [7.241, 9.742, 19.023], [5.604, 3.148, 19.021], [3.755, 1.313, 24.499], [0.255, 6.565, 24.509], [3.757, 10.445, 23.028], [5.644, 0.522, 18.757], [7.256, 6.564, 24.504], [2.007, 4.084, 22.743], [8.643, 2.794, 18.667], [7.938, 9.456, 16.981], [3.704, 2.719, 20.632], [5.505, 1.658, 20.441], [0.258, 3.754, 24.558], [5.715, 5.667, 18.735], [5.505, 7.86, 24.135], [0.255, 10.447, 23.029], [7.35, 4.245, 19.155], [7.254, 3.754, 24.56], [1.434, 0.65, 18.688], [0.255, 9.008, 24.558], [9.003, 1.36, 22.548], [2.376, 8.524, 19.477], [4.078, 9.505, 18.9], [0.228, 2.6, 20.089], [1.575, 2.194, 16.484], [8.942, 1.688, 20.515], [9.116, 6.588, 20.46], [9.005, 7.86, 24.135], [9.007, 6.611, 22.551], [3.757, 6.564, 24.507], [5.505, 2.608, 24.134], [5.503, 1.359, 22.548], [0.255, 1.314, 24.501], [1.944, 1.624, 20.433], [7.254, 9.005, 24.559], [1.45, 6.152, 18.384], [5.503, 6.607, 22.551], [2.281, 3.459, 18.614], [9.006, 2.609, 24.134], [2.005, 7.861, 24.138], [0.359, 0.209, 20.995], [6.806, 4.028, 16.893], [0.256, 5.199, 23.036], [5.507, 9.33, 22.742], [3.757, 5.198, 23.033], [7.256, 1.313, 24.505], [0.313, 9.439, 19.29], [7.256, 5.196, 23.033], [2.004, 6.611, 22.554], [2.006, 2.609, 24.131], [7.257, 10.447, 23.031], [3.756, 3.755, 24.558], [4.252, 7.81, 17.302], [9.636, 8.109, 13.36], [1.732, 6.187, 12.657], [5.244, 6.388, 17.063], [8.759, 5.795, 18.567], [6.92, 7.008, 16.739], [6.143, 5.091, 13.692], [7.261, 2.776, 20.771], [1.668, 4.722, 17.329], [3.584, 10.421, 17.059], [2.628, 0.904, 15.898], [3.222, 1.532, 14.258], [4.366, 2.382, 16.432], [3.265, 5.835, 14.392], [9.447, 6.356, 13.987], [0.268, 5.46, 20.866], [6.037, 2.698, 15.997], [1.463, 10.208, 15.378], [9.894, 6.792, 15.76], [0.026, 4.02, 17.276], [9.532, 1.135, 16.415], [10.434, 4.28, 12.532], [0.839, 8.271, 15.656], [6.164, 6.98, 11.551]]}, "structure_after_r2SCAN": {"cell_angstrom": [10.5, 10.5, 30.0], "elements": "Si O O O O Si Si O O O Si O Si O O Si Si O Si Si O O O O O O O Si O O Si O O O O O O O Si O Si Si O O Si O Si O O O O Si O O O O Si O O O Si O O Si O O Si O O Si Si Si O O O O Hf O O Hf Hf O O O O O Hf O O O O O Hf O O O Hf O O O O O O Hf O O Hf Hf Hf O O O O O Hf O O Hf Hf Hf O O Hf O O Hf O O O O Hf Hf O O Hf O Hf O Hf Hf O Hf Hf O O O O W O O Mg O W O W O O Mg Mg O W O O O O O Mg O", "tags": "111110100100100011010101010011010011110010011010100100100001111001011011112111211211121112121122212211112122121221111112222221212122112222122222111111111111111111111111", "positions_angstrom": [[9.015, 4.634, 11.927], [7.422, 9.377, 12.39], [2.507, 7.769, 14.446], [8.72, 10.209, 14.497], [4.018, 5.231, 17.485], [1.683, 9.349, 6.163], [9.138, 6.909, 9.81], [3.358, 4.165, 8.759], [4.925, 0.256, 5.921], [8.319, 8.174, 10.345], [9.61, 0.079, 6.348], [5.833, 0.377, 8.388], [3.03, 2.126, 12.76], [0.012, 7.313, 9.04], [5.95, 8.423, 5.591], [5.747, 9.278, 8.657], [7.448, 2.588, 10.056], [8.436, 3.403, 11.051], [7.364, 8.308, 6.435], [5.186, 2.15, 10.727], [2.105, 6.207, 8.007], [4.559, 5.481, 12.727], [8.967, 1.576, 6.169], [2.178, 5.201, 15.683], [4.511, 8.769, 7.712], [5.773, 9.08, 10.237], [7.072, 8.589, 8.019], [4.584, 9.181, 6.118], [6.644, 1.334, 10.787], [1.924, 1.116, 12.144], [1.116, 0.447, 8.468], [2.452, 3.644, 12.628], [8.209, 4.13, 6.86], [3.106, 8.949, 5.44], [7.18, 1.2, 16.019], [0.377, 8.675, 17.578], [5.989, 3.412, 9.963], [4.564, 2.186, 12.209], [8.014, 2.541, 7.092], [8.266, 6.064, 8.76], [8.542, 0.25, 15.995], [0.682, 6.831, 7.635], [0.907, 7.991, 6.557], [9.928, 10.503, 12.142], [6.95, 8.435, 11.175], [1.533, 2.036, 8.453], [8.945, 9.505, 13.048], [8.243, 2.182, 8.663], [1.562, 4.963, 10.404], [2.145, 10.183, 7.475], [6.48, 2.259, 6.684], [0.967, 10.404, 11.616], [10.131, 0.107, 7.905], [10.202, 5.732, 6.979], [8.162, 5.172, 13.191], [7.892, 6.78, 6.266], [8.597, 5.654, 7.21], [3.987, 2.076, 7.493], [8.492, 9.428, 6.028], [9.405, 5.907, 11.02], [1.458, 4.773, 12.019], [1.506, 8.985, 12.161], [3.866, 6.273, 10.15], [5.31, 1.259, 7.125], [0.48, 10.253, 5.469], [3.782, 1.831, 9.951], [3.064, 2.584, 8.691], [1.105, 10.427, 9.997], [3.792, 7.894, 12.156], [2.675, 5.5, 9.326], [2.328, 7.815, 12.857], [4.607, 6.613, 11.584], [5.279, 5.956, 15.295], [7.615, 0.326, 20.909], [2.335, 9.479, 22.816], [4.086, 0.298, 20.708], [9.136, 7.524, 17.373], [6.226, 3.296, 14.316], [9.334, 9.479, 22.814], [10.65, 2.093, 17.947], [2.154, 6.896, 20.519], [4.085, 9.153, 24.628], [6.03, 8.667, 19.422], [3.807, 5.709, 20.799], [9.559, 0.479, 19.041], [2.331, 1.506, 22.614], [4.357, 4.452, 19.375], [0.523, 8.094, 20.759], [7.857, 5.503, 20.919], [5.834, 4.227, 22.814], [8.934, 8.381, 19.4], [9.335, 4.231, 22.818], [7.547, 9.866, 19.111], [5.915, 3.273, 19.097], [4.084, 1.46, 24.568], [0.583, 6.712, 24.579], [4.086, 10.592, 23.098], [5.964, 0.65, 18.823], [7.584, 6.711, 24.574], [2.335, 4.231, 22.813], [8.925, 2.903, 18.723], [8.196, 9.552, 17.056], [4.008, 2.859, 20.69], [5.808, 1.792, 20.512], [0.587, 3.901, 24.628], [6.038, 5.78, 18.755], [5.834, 8.007, 24.204], [0.583, 10.594, 23.099], [7.66, 4.367, 19.231], [7.583, 3.901, 24.63], [1.738, 0.756, 18.752], [0.583, 9.154, 24.627], [9.332, 1.507, 22.618], [2.698, 8.65, 19.549], [4.399, 9.635, 18.968], [0.537, 2.715, 20.126], [1.811, 2.218, 16.554], [9.254, 1.822, 20.588], [9.44, 6.704, 20.528], [9.334, 8.007, 24.205], [9.335, 6.758, 22.62], [4.086, 6.711, 24.576], [5.834, 2.755, 24.204], [5.832, 1.506, 22.618], [0.584, 1.461, 24.571], [2.25, 1.751, 20.493], [7.582, 9.152, 24.629], [1.728, 6.273, 18.459], [5.832, 6.754, 22.621], [2.623, 3.564, 18.644], [9.334, 2.756, 24.204], [2.333, 8.008, 24.208], [0.68, 0.34, 21.06], [7.011, 4.093, 16.882], [0.585, 5.346, 23.105], [5.835, 9.477, 22.812], [4.085, 5.344, 23.103], [7.585, 1.46, 24.575], [0.634, 9.552, 19.368], [7.585, 5.343, 23.102], [2.333, 6.758, 22.623], [2.334, 2.756, 24.2], [7.586, 10.594, 23.101], [4.084, 3.902, 24.628], [4.592, 7.928, 17.339], [9.57, 8.065, 13.189], [1.752, 6.251, 12.637], [5.534, 6.478, 17.08], [9.061, 5.911, 18.625], [7.224, 7.058, 16.73], [6.242, 5.148, 13.688], [7.575, 2.914, 20.847], [1.949, 4.829, 17.421], [3.888, 10.527, 17.122], [2.884, 0.962, 15.954], [3.333, 1.605, 14.266], [4.572, 2.461, 16.43], [3.474, 5.945, 14.458], [9.466, 6.438, 14.078], [0.596, 5.59, 20.937], [6.248, 2.768, 15.986], [1.747, 10.218, 15.493], [10.118, 6.963, 15.773], [0.327, 4.093, 17.356], [9.761, 1.19, 16.421], [10.496, 4.272, 12.52], [1.17, 8.29, 15.811], [6.212, 7.014, 11.547]]}, "run_times": ["melt and quench of 2 cells with the learned potential PET-MAD, 64 runs (168 atoms): 2,163 to 6,279 s each on 4 vCPUs (AMD EPYC, Intel Xeon).", "r²SCAN relaxation, 128 runs (168 atoms): 108 to 1,215 s each on 16 vCPUs (AMD EPYC, Intel Xeon).", "HSE06 single point, 4 runs (168 atoms): 489 to 774 s each on 16 vCPUs (AMD EPYC)."]}